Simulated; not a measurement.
{"material": "amorphous Al₀.₉Ho₀.₁O₁.₅ on Si", "family": "amorphous insulators on silicon, germanium and other cubic channels", "design": {"channel": "Si", "host": "Al", "guest": "Ho", "share": 0.1, "nitrogen": 0}, "what": "one cell of amorphous Al₀.₉Ho₀.₁O₁.₅", "formula": "Al43Ho5O72", "method": "Quenched from the melt with the learned potential PET-MAD, which also gave the vibrations, and relaxed with its cell in r²SCAN (our DFT code). The gap with vibrations is from one snapshot, so its difference from the gap at rest is noisy. A gap is at Γ. It passes over one filled level for every 20 anions, and up to as many empty ones that are spread over fewer than ten atoms. Our DFT code is version 0.2.0, and VASP is version 6.6.1, in our patched build r10. PET-MAD gives forces in two ways, as the gradient of its energy and by a quicker direct prediction, which needn't agree with it. This cell was quenched with the gradient, and the glasses in the method's own check against measurements with the direct forces. The optical permittivity is from r²SCAN in VASP.", "check_against_measurements": {"summary": "This method failed its check, against internal photoemission from one group on 12 channels and photoemission from seven groups on silicon. Between channels, a change in the insulator's conduction edge over the channel's valence edge was 0.68 eV off (root mean square), where 0.5 was allowed and predicting no change gives 0.70. A change of insulator was 0.69 eV off for electrons, against 0.64, and 0.87 for holes, against 0.92. Without silica, both were about twice as far off as predicting no change. Against internal photoemission, the conduction edges of insulators other than silica lay 0.5 eV too low on silicon, on average, and 0.5 eV too high on germanium. Barriers for holes were 0.7 eV too high on average, and Al₂O₃'s and HfO₂'s on silicon 0.9 to 2.3 eV too high. Nine of the alloy channels weren't compared, SiGe among them. The channel's gap, which the barrier for electrons subtracts, is unchecked, as are the density, the permittivity and the bonds.", "properties": {}}, "known_limit": "Where our DFT code holds a lanthanide's 4f shell in the core, it uses pslibrary's PAW files with an added f projector. That projector was set by agreement with VASP, so a repeat in VASP isn't wholly independent.", "caveats": ["The learned potential treated Ho as Y. DFT has Ho with its 4f shell in the core, so the edges leave out any 4f levels.", "By our own rule, a cell is partly crystallised if its cations' strongest Bragg peak is over half a perfect crystal's. Glassy ones have 0.15 to 0.4 of it, and some lie between.", "The hybrid's gaps of these glasses can miss those of real films by about 2 eV either way. Silica's is 9.9 eV against a measured 8.9 (Afanas'ev and Stesmans, 2000)."], "quench_ps": 13.8, "partly_crystallised": false, "density_g_cm3": 3.762, "optical_permittivity_zz": 2.862, "gap_ev": {"r2scan": 4.346, "hse06": 5.398, "dielectric_dependent_pbe0": 7.136, "dielectric_dependent_pbe0_with_vibrations": 7.008}, "cations": {"Al": {"anions_around": 4.326, "median_bond_angstrom": 1.792}, "Ho": {"anions_around": 7.0, "median_bond_angstrom": 2.342}}, "largest_force_left_ev_angstrom": 0.055, "structure_from_learned_potential": {"lattice_angstrom": [[11.152, 0.0, 0.0], [0.0, 11.152, 0.0], [0.0, 0.0, 11.152]], "sites_fractional": [["O", 0.9387, 0.4136, 0.656], ["O", 0.5417, 0.2012, 0.4452], ["O", 0.2956, 0.9037, 0.1134], ["O", 0.0531, 0.9918, 0.7482], ["O", 0.2796, 0.3689, 0.0662], ["O", 0.8153, 0.6019, 0.7713], ["O", 0.9053, 0.8883, 0.4848], ["Al", 0.7332, 0.4103, 0.4196], ["Ho", 0.0244, 0.6534, 0.8226], ["O", 0.4492, 0.7372, 0.9992], ["O", 0.112, 0.5158, 0.9981], ["O", 0.742, 0.7524, 0.5971], ["O", 0.2088, 0.6885, 0.1741], ["O", 0.173, 0.7141, 0.4435], ["Al", 0.1573, 0.6171, 0.5922], ["O", 0.7651, 0.9255, 0.0096], ["Al", 0.3759, 0.7387, 0.1465], ["Al", 0.0969, 0.396, 0.648], ["Ho", 0.2671, 0.4215, 0.8696], ["Ho", 0.6462, 0.0271, 0.8277], ["O", 0.3952, 0.1194, 0.6046], ["Al", 0.5879, 0.8341, 0.0068], ["Al", 0.451, 0.3336, 0.4191], ["Al", 0.1157, 0.0308, 0.8889], ["Al", 0.733, 0.4974, 0.8643], ["Ho", 0.0856, 0.886, 0.5686], ["Al", 0.9115, 0.8517, 0.9866], ["O", 0.862, 0.1445, 0.0841], ["O", 0.3868, 0.8383, 0.5201], ["Al", 0.5671, 0.1004, 0.5689], ["Al", 0.1439, 0.4182, 0.1166], ["Al", 0.9076, 0.045, 0.7267], ["O", 0.2983, 0.2584, 0.4329], ["O", 0.4115, 0.2849, 0.8198], ["Al", 0.4859, 0.5367, 0.3168], ["Ho", 0.7852, 0.2865, 0.6924], ["Al", 0.1459, 0.9434, 0.1509], ["O", 0.7328, 0.6713, 0.3481], ["O", 0.9171, 0.1401, 0.6053], ["O", 0.3732, 0.1443, 0.0522], ["Al", 0.8724, 0.5563, 0.6223], ["O", 0.8426, 0.1398, 0.8329], ["Al", 0.4081, 0.2845, 0.1015], ["O", 0.5871, 0.4255, 0.3666], ["O", 0.9323, 0.0852, 0.3541], ["Al", 0.2127, 0.3933, 0.3967], ["O", 0.0918, 0.1715, 0.9485], ["O", 0.1453, 0.5214, 0.7382], ["O", 0.6163, 0.8575, 0.4135], ["Al", 0.8001, 0.2299, 0.9592], ["Al", 0.0857, 0.1305, 0.3552], ["O", 0.7239, 0.5394, 0.1407], ["Al", 0.7312, 0.9059, 0.5493], ["Al", 0.4988, 0.6715, 0.8574], ["O", 0.9943, 0.6544, 0.6106], ["O", 0.6379, 0.7924, 0.8509], ["O", 0.2612, 0.9666, 0.8801], ["O", 0.7778, 0.2817, 0.4873], ["Al", 0.0231, 0.1724, 0.0871], ["O", 0.1348, 0.4628, 0.2692], ["O", 0.438, 0.385, 0.5874], ["Al", 0.3684, 0.0014, 0.0032], ["Al", 0.9963, 0.3815, 0.2912], ["O", 0.7438, 0.5225, 0.5344], ["O", 0.6239, 0.17, 0.6961], ["O", 0.2099, 0.2994, 0.6998], ["O", 0.3553, 0.4653, 0.3674], ["Al", 0.1167, 0.665, 0.0505], ["Al", 0.7697, 0.774, 0.7574], ["O", 0.5459, 0.6582, 0.6478], ["O", 0.1728, 0.0416, 0.456], ["O", 0.1691, 0.7687, 0.6968], ["O", 0.1852, 0.7265, 0.9245], ["O", 0.8105, 0.9037, 0.2374], ["Al", 0.4372, 0.5346, 0.6492], ["O", 0.8548, 0.4391, 0.3205], ["O", 0.6175, 0.5816, 0.9334], ["Al", 0.5542, 0.3114, 0.8796], ["O", 0.6472, 0.1968, 0.9406], ["Al", 0.6872, 0.8076, 0.2806], ["O", 0.9689, 0.6421, 0.2659], ["O", 0.5896, 0.8159, 0.1627], ["Al", 0.8251, 0.5835, 0.2493], ["O", 0.4524, 0.2702, 0.251], ["O", 0.7103, 0.051, 0.4909], ["O", 0.7891, 0.9416, 0.7028], ["Al", 0.9287, 0.9243, 0.3353], ["O", 0.469, 0.5864, 0.1709], ["Al", 0.8366, 0.1392, 0.4716], ["O", 0.0701, 0.2817, 0.3874], ["O", 0.5717, 0.9416, 0.6334], ["Al", 0.6514, 0.6563, 0.503], ["O", 0.826, 0.3783, 0.9147], ["Al", 0.3436, 0.6973, 0.4496], ["O", 0.6426, 0.0852, 0.2139], ["O", 0.9693, 0.7129, 0.0307], ["O", 0.6407, 0.4015, 0.7782], ["O", 0.1132, 0.0946, 0.1996], ["O", 0.5192, 0.3803, 0.0253], ["O", 0.9037, 0.8103, 0.8355], ["O", 0.0437, 0.9467, 0.0186], ["Al", 0.3196, 0.1052, 0.4654], ["Al", 0.4811, 0.8124, 0.6452], ["Al", 0.5279, 0.1399, 0.2969], ["Al", 0.1042, 0.7075, 0.298], ["O", 0.3178, 0.6103, 0.5796], ["Al", 0.3645, 0.2636, 0.6703], ["O", 0.0188, 0.3206, 0.1436], ["O", 0.0678, 0.8694, 0.2734], ["Al", 0.583, 0.5224, 0.0769], ["O", 0.5049, 0.6396, 0.4322], ["O", 0.4187, 0.0307, 0.3581], ["O", 0.4074, 0.7893, 0.7789], ["Al", 0.4615, 0.882, 0.3838], ["Al", 0.7597, 0.0262, 0.1371], ["O", 0.4081, 0.544, 0.8071], ["O", 0.1385, 0.469, 0.5145], ["Al", 0.2605, 0.8141, 0.8215], ["O", 0.5152, 0.9663, 0.962], ["O", 0.3771, 0.7738, 0.3047]]}, "structure_after_r2scan": {"lattice_angstrom": [[10.824, 0.03, 0.143], [0.03, 11.408, -0.041], [0.143, -0.041, 11.215]], "sites_fractional": [["O", 0.9332, 0.4145, 0.6589], ["O", 0.5409, 0.2018, 0.4454], ["O", 0.2982, 0.9078, 0.1164], ["O", 0.0592, 0.9939, 0.7437], ["O", 0.2806, 0.3647, 0.0592], ["O", 0.8157, 0.6027, 0.7723], ["O", 0.907, 0.8902, 0.4857], ["Al", 0.7358, 0.4126, 0.4241], ["Ho", 0.0267, 0.6582, 0.8226], ["O", 0.4517, 0.7378, 0.0019], ["O", 0.1108, 0.5161, 0.0029], ["O", 0.7422, 0.7574, 0.5966], ["O", 0.2136, 0.6909, 0.1713], ["O", 0.1715, 0.7127, 0.443], ["Al", 0.1541, 0.6122, 0.5877], ["O", 0.7609, 0.9231, 0.0088], ["Al", 0.3828, 0.7401, 0.1506], ["Al", 0.0955, 0.3987, 0.6512], ["Ho", 0.2663, 0.4273, 0.8689], ["Ho", 0.6445, 0.031, 0.8243], ["O", 0.3905, 0.125, 0.6094], ["Al", 0.5925, 0.8359, 0.006], ["Al", 0.4518, 0.3342, 0.4208], ["Al", 0.1152, 0.0285, 0.8871], ["Al", 0.7379, 0.4939, 0.8634], ["Ho", 0.0912, 0.8817, 0.5696], ["Al", 0.9095, 0.8499, 0.9819], ["O", 0.859, 0.1412, 0.0817], ["O", 0.3831, 0.837, 0.5244], ["Al", 0.5635, 0.1016, 0.5697], ["Al", 0.1433, 0.4162, 0.1146], ["Al", 0.911, 0.0469, 0.7221], ["O", 0.2954, 0.2601, 0.4392], ["O", 0.4103, 0.2919, 0.8217], ["Al", 0.4872, 0.5326, 0.316], ["Ho", 0.7865, 0.2822, 0.6946], ["Al", 0.1434, 0.9427, 0.149], ["O", 0.7423, 0.678, 0.3456], ["O", 0.9171, 0.1415, 0.6032], ["O", 0.3755, 0.1436, 0.0506], ["Al", 0.8708, 0.5552, 0.6247], ["O", 0.8434, 0.1381, 0.8307], ["Al", 0.4097, 0.2809, 0.1006], ["O", 0.5892, 0.4228, 0.3663], ["O", 0.9279, 0.0841, 0.3541], ["Al", 0.2096, 0.39, 0.3961], ["O", 0.0907, 0.1653, 0.9472], ["O", 0.1447, 0.523, 0.7367], ["O", 0.6161, 0.8573, 0.4147], ["Al", 0.8005, 0.2268, 0.9582], ["Al", 0.0848, 0.1284, 0.354], ["O", 0.7272, 0.5401, 0.1421], ["Al", 0.7336, 0.9084, 0.5508], ["Al", 0.5012, 0.6718, 0.8616], ["O", 0.9928, 0.6535, 0.6101], ["O", 0.6395, 0.7858, 0.8515], ["O", 0.263, 0.9626, 0.8837], ["O", 0.779, 0.2851, 0.4899], ["Al", 0.0239, 0.1705, 0.0871], ["O", 0.1354, 0.4528, 0.2676], ["O", 0.4395, 0.3879, 0.5892], ["Al", 0.369, 0.0023, 0.0061], ["Al", 0.9943, 0.3732, 0.2884], ["O", 0.7447, 0.5287, 0.5309], ["O", 0.6212, 0.1703, 0.6954], ["O", 0.2074, 0.3047, 0.7054], ["O", 0.3554, 0.4602, 0.3688], ["Al", 0.1079, 0.662, 0.0573], ["Al", 0.772, 0.7739, 0.7545], ["O", 0.5456, 0.6604, 0.6389], ["O", 0.1686, 0.0432, 0.4575], ["O", 0.1658, 0.771, 0.703], ["O", 0.1828, 0.7236, 0.9294], ["O", 0.8118, 0.9052, 0.2358], ["Al", 0.4381, 0.5375, 0.6479], ["O", 0.8572, 0.4449, 0.3211], ["O", 0.6189, 0.5774, 0.9339], ["Al", 0.5555, 0.3139, 0.8807], ["O", 0.6437, 0.196, 0.9368], ["Al", 0.6874, 0.8078, 0.2791], ["O", 0.9817, 0.6399, 0.2465], ["O", 0.5875, 0.8151, 0.1628], ["Al", 0.8313, 0.5844, 0.2463], ["O", 0.4494, 0.267, 0.2506], ["O", 0.7088, 0.0508, 0.4924], ["O", 0.7909, 0.9443, 0.7021], ["Al", 0.927, 0.9278, 0.3376], ["O", 0.4686, 0.5853, 0.1728], ["Al", 0.834, 0.1429, 0.4728], ["O", 0.0656, 0.2767, 0.3845], ["O", 0.5673, 0.9441, 0.6366], ["Al", 0.6545, 0.6618, 0.499], ["O", 0.826, 0.3727, 0.9157], ["Al", 0.3467, 0.6993, 0.4501], ["O", 0.6372, 0.0798, 0.2131], ["O", 0.959, 0.7116, 0.0237], ["O", 0.6441, 0.401, 0.7775], ["O", 0.1108, 0.0915, 0.198], ["O", 0.5246, 0.3796, 0.0282], ["O", 0.9072, 0.8128, 0.83], ["O", 0.0412, 0.9437, 0.0179], ["Al", 0.3147, 0.1111, 0.4724], ["Al", 0.4816, 0.8121, 0.647], ["Al", 0.5239, 0.1403, 0.299], ["Al", 0.109, 0.7131, 0.2966], ["O", 0.3175, 0.6101, 0.5762], ["Al", 0.3656, 0.269, 0.6737], ["O", 0.0165, 0.3163, 0.1407], ["O", 0.0689, 0.8697, 0.2743], ["Al", 0.5857, 0.5209, 0.077], ["O", 0.5075, 0.6393, 0.4243], ["O", 0.4163, 0.0328, 0.3669], ["O", 0.4084, 0.7847, 0.7815], ["Al", 0.4575, 0.8865, 0.3878], ["Al", 0.7589, 0.0227, 0.1357], ["O", 0.4097, 0.5473, 0.8058], ["O", 0.1344, 0.4662, 0.5147], ["Al", 0.2585, 0.8126, 0.8279], ["O", 0.5177, 0.9638, 0.9599], ["O", 0.3762, 0.7796, 0.3079]]}, "run_times": ["r²SCAN and HSE06 on the channel's crystal in our DFT code (8 atoms): 26 s on 16 vCPUs (Intel Xeon).", "melt and quench of the insulator on the channel with PET-MAD, 10 runs (234 atoms): 1,118 to 1,549 s each on 16 vCPUs (AMD EPYC).", "r²SCAN relaxation of the stack in our DFT code, 10 runs (234 atoms): 147 to 346 s each on 16 vCPUs (Intel Xeon).", "melt, quench and vibrations of the glass with PET-MAD, on its energy's gradient, 6 runs (120 atoms): 3,634 to 5,535 s each on 4 vCPUs (AMD EPYC).", "r²SCAN relaxation of the glass in our DFT code, 6 runs (120 atoms): 123 to 240 s each on 16 vCPUs (AMD EPYC).", "levels of the glass in our DFT code, once with HSE06 and twice with dielectric-dependent PBE0, 6 runs (120 atoms): 169 to 251 s each on 16 vCPUs (AMD EPYC, Intel Xeon)."]}